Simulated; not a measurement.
{"film": "amorphous In–Zn oxide (In:Zn = 1:3)", "defect": "an oxygen vacancy", "method": "Plane-wave PAW DFT in VASP 6.6.1, with the potentials In_d, Ga_d_GW, Zn, O and H, at 450 eV, in a periodic amorphous cell of about 72 metal atoms, made self-consistent at the one k-point (¼, ¼, ¼). Each run begins with a rough one in PBEsol, which in a charged cell gives a BRMIX warning, as it starts from neutral atoms. Every run is a single point at a structure that r²SCAN relaxed in our DFT code, in a cell that a learned potential had quenched. A defect's structure is a minimum from a search about one site. It needn't be the lowest there, nor its charge the stable one. The cell has one defect for about 100 O, and a uniform background cancels any charge. Its O are matched to the perfect film's by the least movement, which also names any vacant site, and a distance from the defect is from the nearest of that site and its H. r²SCAN and LAK are meta-GGAs, and HSE06 is a screened hybrid. A hyperfine coupling, as ESR or ENDOR sees it, is between the cell's one unpaired electron and a nucleus, with the atoms at rest, scalar relativity and no spin–orbit coupling. It has an isotropic (Fermi contact) part and a dipolar one, and its principal values include both. The core's polarisation is included for O, and left out for the metals. The nuclear g-factors are 5.586 for ¹H, −0.758 for ¹⁷O, 1.231 for ¹¹⁵In, 1.344 for ⁶⁹Ga and 0.350 for ⁶⁷Zn, from PySCF's table. An atom's spin is that within its own sphere, so the atoms' spins add up to less than one, and H's small sphere holds only about 37% of a neutral H atom's. The spread is the share of the atoms over which the spin lies, by the participation ratio of their spins' sizes. The pattern's standard deviation is that in field of all the ESR lines together, resolved splittings included, from the couplings of all the cell's In, Ga and H, taken as those isotopes, over all directions, at a g of 2 and in a much greater field. It isn't one line's width, and where one nucleus gives most of it, ESR may see separate lines. In, Ga and Zn count as bonded to O within 2.65, 2.35 and 2.5 Å, and to H within 2.45, 2.2 and 2.25, and H to O within 1.3.", "film's_making": "The film is modelled by 7 cubic, periodic and stoichiometric cells of 153 atoms, with no surface and no hydrogen of their own. A learned potential cooled each from a melt, at 30 K/ps from 1,900 to 700 K, at no pressure. Most compositions were cooled more slowly, but those like this one then tend to crystallise. 3 more of this film's cells were dropped for beginning to crystallise. r²SCAN relaxed the cells to zero pressure, though a cube keeps a shear stress of about 1 GPa, and aged them: it put a vacancy (neutral, and +2) or a proton at each O, or a hydride beside each metal atom, relaxed, undid that and relaxed again, and kept any form that was over 0.04 eV lower with no O–O or metal–metal bond. A wider search can still find lower ones. A sputtered or ALD film isn't made so, and its structure may differ.", "known_errors": "Such a form is almost never the stable one, and many sites have none. Of about 2,100, 99% lay over the mean of the two neighbouring charges in HSE06, and a neutral H atom by 1.7 to 3.2 eV. In eight small radicals in r²SCAN, each element's largest principal values were on average within 3% of those of PySCF with all electrons. In another, whose spin lies in a p orbital of O, r²SCAN's isotropic part there was 50% too large, and HSE06's 4%. At a Zn with spin in its d shell, the core's term that is left out can exceed the isotropic coupling. In six defects' cells in r²SCAN, four k-points moved the largest isotropic coupling by at most 3%, though in three the gap closed, so a larger cell, which wasn't tried, might not hold the electron so. LAK's and HSE06's values are at r²SCAN's structure, and would differ at their own. No second code has repeated a film.", "lab_check": "Against the largest principal values at ten nuclei, of interstitial Zn in ZnSe, H in CaF₂, muonium in MgO and the radicals ZnH, GaO and InO, HSE06's median miss was 5%, with eight within 30%, which passes our bars of 15% and three quarters. r²SCAN's was 5%, and LAK's 6%. But the only Ga and In among them, in GaO and InO, were 46 and 68% too small in HSE06, 30 and 44% in r²SCAN, and 10 and 12% in LAK. We found no measured coupling of a vacancy, or in a film.", "series": "Hyperfine couplings: oxygen vacancies in amorphous In–Zn oxide (In:Zn = 1:3)", "cell": {"name": "cell 6, site 146", "atoms_with_no_defect": "In18 Zn54 O81", "side_Å": 12.46, "film's_density_g/cm³": 6.03}, "charge": "+1", "metals_about_the_vacant_site_in_the_perfect_film": "InZn3", "atoms_within_4_Å_of_the_defect_or_described_below,_by_their_numbers_in_this_cell,_xyz_in_Å": "the vacant site: 0.00 0.00 0.00; Zn 67: -1.33 0.18 -1.54; Zn 23: 0.98 1.47 -1.26; In 7: 0.66 -2.24 0.42; O 118: -1.96 1.50 -0.25; Zn 54: -1.50 1.69 1.63; O 149: -0.13 -2.62 -1.40; O 119: 2.64 -1.59 -0.30; O 108: -1.56 -2.46 1.07; O 114: -2.03 0.13 2.46; O 109: 2.70 1.74 -0.49; O 92: 0.73 -1.96 2.50; Zn 56: 3.35 0.11 0.30; O 127: -0.84 -0.36 -3.31; Zn 66: 0.90 -0.32 3.35; Zn 64: -3.01 -1.18 1.42; O 72: 0.32 3.34 -1.37; Zn 19: -1.62 3.04 -1.36; Zn 37: -1.83 -3.23 -0.69; O 77: -0.60 3.30 1.79; O 138: 1.57 1.48 -3.22; O 82: -3.16 0.44 -2.37; In 13: 0.50 3.30 -3.58", "about_this_form": ["In r²SCAN this form's highest filled level lies over the conduction edge or within 0.6 eV of it, so in a larger cell the band may take its electrons."], "electrons": "one more than O²⁻, OH⁻, H⁻ and H₂ need", "spin's_spread": {"r²SCAN": 0.088, "LAK": 0.076, "HSE06": 0.068}, "atom_with_the_most_spin_in_its_sphere": {"r²SCAN": "Zn 23", "LAK": "Zn 23", "HSE06": "Zn 23"}, "nuclei,_which_are_any_H_and_the_atoms_with_the_most_spin_or_contact_density": [{"nucleus": "⁶⁷Zn of atom 23", "neighbours": "O at 1.90, 1.99 and 2.05 Å; nearest metal Zn at 2.66 Å", "from_the_defect_Å": 2.17, "in_the_perfect_film": "O at 1.88, 1.93, 1.99 and 2.19 Å; nearest metal Zn at 2.72 Å", "moved_from_there_Å": 0.96, "spin_in_s,_p_and_d": {"r²SCAN": "0.064 0.051 -0.005", "LAK": "0.073 0.059 -0.008", "HSE06": "0.072 0.055 -0.003"}, "isotropic_coupling_MHz": {"r²SCAN": 293, "LAK": 322, "HSE06": 319}, "principal_values_MHz": {"r²SCAN": [285, 285, 310], "LAK": [312, 312, 341], "HSE06": [310, 310, 338]}}, {"nucleus": "⁶⁷Zn of atom 67", "neighbours": "O at 1.90, 1.95 and 2.03 Å; nearest metal Zn at 2.66 Å", "from_the_defect_Å": 2.04, "in_the_perfect_film": "O at 1.95, 1.96, 2.03 and 2.09 Å; nearest metal Zn at 2.94 Å", "moved_from_there_Å": 0.11, "spin_in_s,_p_and_d": {"r²SCAN": "0.022 0.021 0.029", "LAK": "0.022 0.024 0.029", "HSE06": "0.027 0.024 0.027"}, "isotropic_coupling_MHz": {"r²SCAN": 99, "LAK": 97, "HSE06": 116}, "principal_values_MHz": {"r²SCAN": [90, 100, 107], "LAK": [87, 97, 105], "HSE06": [107, 116, 125]}}, {"nucleus": "¹⁷O of atom 118", "neighbours_(and_how_many_O_each_metal_has)": "Zn at 1.93 Å (4 O), Zn at 1.95 Å (3 O), Zn at 1.95 Å (3 O), In at 2.22 Å (5 O)", "from_the_defect_Å": 2.48, "in_the_perfect_film": "Zn at 1.89 Å (4 O), Zn at 1.93 Å (4 O), Zn at 2.09 Å (4 O), In at 2.11 Å (5 O)", "moved_from_there_Å": 0.24, "spin_in_s,_p_and_d": {"r²SCAN": "0.008 0.053 0.000", "LAK": "0.009 0.060 0.000", "HSE06": "0.010 0.053 0.000"}, "isotropic_coupling_MHz": {"r²SCAN": -76, "LAK": -80, "HSE06": -85}, "principal_values_MHz": {"r²SCAN": [-66, -66, -97], "LAK": [-70, -70, -102], "HSE06": [-73, -74, -106]}}, {"nucleus": "¹⁷O of atom 127", "neighbours_(and_how_many_O_each_metal_has)": "Zn at 1.90 Å (3 O), Zn at 1.93 Å (4 O), Zn at 2.01 Å (4 O), In at 2.16 Å (6 O)", "from_the_defect_Å": 3.43, "in_the_perfect_film": "Zn at 1.92 Å (4 O), Zn at 1.95 Å (4 O), Zn at 2.02 Å (4 O), In at 2.15 Å (6 O)", "moved_from_there_Å": 0.08, "spin_in_s,_p_and_d": {"r²SCAN": "0.005 0.048 0.000", "LAK": "0.005 0.051 0.000", "HSE06": "0.006 0.046 0.000"}, "isotropic_coupling_MHz": {"r²SCAN": -44.9, "LAK": -47.3, "HSE06": -49.2}, "principal_values_MHz": {"r²SCAN": [-35.3, -35.6, -63.7], "LAK": [-38.0, -38.3, -65.7], "HSE06": [-39.8, -40.1, -67.6]}}, {"nucleus": "¹¹⁵In of atom 7", "neighbours": "O at 2.03, 2.10, 2.13, 2.21 and 2.32 Å; nearest metal Zn at 2.90 Å", "from_the_defect_Å": 2.37, "in_the_perfect_film": "O at 2.05, 2.13, 2.17, 2.23, 2.24 and 2.43 Å; nearest metal Zn at 2.93 Å", "moved_from_there_Å": 0.2, "spin_in_s,_p_and_d": {"r²SCAN": "0.004 0.003 0.003", "LAK": "0.002 0.001 0.003", "HSE06": "0.004 0.004 0.003"}, "isotropic_coupling_MHz": {"r²SCAN": 120, "LAK": 66, "HSE06": 123}, "principal_values_MHz": {"r²SCAN": [114, 115, 131], "LAK": [59, 60, 77], "HSE06": [115, 116, 136]}}, {"nucleus": "¹¹⁵In of atom 13", "neighbours": "O at 2.10, 2.15, 2.15, 2.16 and 2.22 Å; nearest metal Zn at 2.99 Å", "from_the_defect_Å": 4.89, "in_the_perfect_film": "O at 2.10, 2.11, 2.16, 2.19 and 2.20 Å; nearest metal Zn at 3.07 Å", "moved_from_there_Å": 0.28, "spin_in_s,_p_and_d": {"r²SCAN": "0.002 0.000 0.000", "LAK": "0.002 -0.001 0.000", "HSE06": "0.002 0.000 0.000"}, "isotropic_coupling_MHz": {"r²SCAN": 74.5, "LAK": 50.2, "HSE06": 66.9}, "principal_values_MHz": {"r²SCAN": [74.2, 74.5, 74.8], "LAK": [50.0, 50.1, 50.6], "HSE06": [66.5, 66.8, 67.3]}}], "ESR_pattern's_standard_deviation_mT": {"whole": {"r²SCAN": 20.4, "LAK": 12.9, "HSE06": 18.7}, "without_the_nucleus_that_adds_most": {"r²SCAN": 16.2, "LAK": 11.0, "HSE06": 13.8}}, "run_times": ["r²SCAN single point with spin, and hyperfine couplings, in VASP (152 atoms): 1,963 s on 16 vCPUs (AMD EPYC).", "LAK single point with spin, and hyperfine couplings, in VASP (152 atoms): 1,358 s on 16 vCPUs (Intel Xeon).", "HSE06 single point with spin, and hyperfine couplings, in VASP (152 atoms): 2,715 s on 32 vCPUs (AMD EPYC)."]}